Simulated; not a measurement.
{"formula": "Mn", "space_group": "P4_132", "property": "altermagnetism and spin splitting", "method": {"name": "r²SCAN", "program": "The DFT code and BoltzTraP2 26.3.1", "known_error": "Its classing of a given order agreed with a second analysis for all 137 antiferromagnets in our tests, and r²SCAN overstated the largest splitting by 40% in the one metal that we set against photoemission (Yang et al., arXiv:2405.12575)."}, "notes": ["A mean splitting is over a k-mesh with points where symmetry allows no splitting, which in our tests made it typically 5% too low, and can hide most of a small one.", "The search can miss an order that alternates from cell to cell, which would be no altermagnet. In our tests on 166 altermagnets that such a search had put below all other sorts of order, a missed one cut that lead by over 25% in a quarter of them, and lay below the altermagnet in two.", "The remaining notes are on the crystal's structure and ground state.", "A real form can lie above another if it is made at high pressure or temperature. DFT can also misrank two forms, as r²SCAN puts rutile above anatase, and hcp Co above bcc.", "r²SCAN can give a metal moments that are too large, or that the real one lacks, and can choose the wrong order.", "r²SCAN's large moments on Mn made several metals' volumes over 5% too large in our tests."], "caution": "The crystal's structure or ground state is in some doubt; see the notes after the results.", "structure": {"cell": {"a": 6.586}, "sites": [["Mn", "8c", 0.0594, 0.0594, 0.0594], ["Mn", "12d", 0.125, 0.1975, 0.4475]], "relaxed_in": "r²SCAN", "starting_structure": "a measured one from the Crystallography Open Database"}, "values": {"is_altermagnet": true, "largest_spin_moment_within_a_sphere_μB": 3.76, "wave_type": "d", "mean_splitting_in_the_top_1_eV_of_filled_states_eV": 0.035, "mean_splitting_in_the_bottom_1_eV_of_empty_states_eV": 0.029, "largest_splitting_in_those_filled_states_eV": 0.226, "largest_spin_polarisation_of_a_current_percent": 29, "is_clearly_below_other_sorts_of_order": null, "best_other_order_less_best_altermagnet_meV_per_magnetic_atom": 16}, "measured": ["Measured on Mn (α-Mn, I-43m): ordered moment 1.9 μB (for Mn, first of four inequivalent moments).", "Measured on Mn (I-43m): ordered moment 1.7 μB (for Mn).", "Measured on Mn (α-Mn, I-43m): ordered moment 1.78 μB (for Mn, second of four inequivalent Mn sites)."], "ground_state": {"method": "r²SCAN", "program": "dft", "energy_above_hull_meV_per_atom": 21, "magnetic_order": "antiferromagnetic"}, "notes_on_the_results": {"notes": ["In the calculated order, spins are opposed in 2/3 of the Mn1–Mn1 pairs at 2.48 Å and in all of the Mn1–Mn2 pairs at 2.68 Å. An element's sites are numbered as they come in the structure. The real crystal's pattern can be another.", "It is an altermagnet, of d-wave type. No translation or inversion takes one spin's atoms to the other's, but a fourfold screw rotation does. So the two spins' bands are split, with a sign that changes across two surfaces through Γ. Of the orders that were searched, the best that isn't an altermagnet lies 16 meV per Mn higher.", "The splittings leave out spin–orbit coupling, and are between each band and the same band of the other spin at its k-point. The largest splitting found in the top 1 eV of the filled states is 0.23 eV, between −0.92 and −0.70 eV from the Fermi level, at a point near k = (0.14, 0.14, 0). Bands are paired in order of energy, which understates a splitting where they cross. By BoltzTraP2, at 300 K and with one relaxation time for both spins, a current is polarised by up to 29%, one way along [1 0 1] and the other way along [1 0 −1]. Here k is in the reciprocal axes of the conventional cell.", "The remaining notes are on the crystal's structure and ground state.", "Its volume ends 13% larger than in the measured structure from which it began, which is beyond the usual error.", "The crystal lies 21 meV per atom above another structure of this formula, in space group Im-3m.", "A non-collinear magnetic order, of which none was calculated, is likely to be lower.", "In its magnetic order, a distortion strains the crystal by up to 0.9% and shifts atoms by up to 0.04 Å, which is averaged out in the structure that is given."]}, "run_times": {"this_property": ["BoltzTraP2, band interpolation and Boltzmann transport for one spin (20 atoms, 13 bands, 128 irreducible k-points): 2 s on 16 vCPUs (Intel Xeon)."]}}